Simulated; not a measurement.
{"formula": "K2NiMnS4", "space_group": "Fddd", "property": "magnetic ground state among collinear orders", "method": {"name": "r²SCAN", "program": "dft", "known_error": "On metals of V to Ni other than oxides and halides in our tests, it told rightly whether a magnet has a net moment or is an antiferromagnet in 82 of 96, made strong magnets' net moments 14% too large on average, and gave moments to 13 of 22 that have no magnetic order. Its competing phases and elements may have used any of our builds. Put on one zero, their energies agreed within 0.13 meV per atom in nine of ten, but about one magnetic run in fifty ended in another state."}, "notes": ["The moments are spins alone, and a site's is that within a sphere whose radius is about 0.4 of its atom's shortest bond.", "Plain r²SCAN's moments in the antiferromagnetic metals that we tested were about right where the measured ones are large, but 1 to 2 μB too high where those are about 2 μB or less. Plain r²SCAN also gives moments, small or large, to many metals that have no magnetic order.", "Without a U, r²SCAN can turn an insulating sulfide or selenide with moments into a metal, as r²SCAN did GaV₄S₈ in our tests, though most such metals had no gap in HSE06 either."], "caution": "Some of these results are doubtful; see the notes after them.", "values": {"magnetic_order": "antiferromagnetic", "kind_of_order_is_decided_in_this_method": true, "net_moment_μB_per_formula_unit": 0.0, "site_moments_μB": {"Ni": [1.1, -1.1], "Mn": [2.75, -2.75], "S": [0.13, -0.13]}, "list_of_orders": [{"order": "the ground state's order (spins opposed in all of the Mn–Ni pairs at 2.70 Å, all at 6.39 Å, all of the Ni–Ni pairs at 6.64 Å and none of the Mn–Ni pairs at 6.64 Å)", "energy_meV_per_magnetic_atom": -8.0}, {"order": "spins opposed in all of the Mn–Ni pairs at 2.70 Å, all at 6.39 Å, half of the Ni–Ni pairs at 6.64 Å and half of the Mn–Ni pairs at 6.64 Å", "energy_meV_per_magnetic_atom": -4.0}, {"order": "Mn opposed to Ni (spins opposed in all of the Mn–Ni pairs at 2.70 Å, all at 6.39 Å, none of the Ni–Ni pairs at 6.64 Å and all of the Mn–Ni pairs at 6.64 Å)", "energy_meV_per_magnetic_atom": 0}]}, "structure": {"origin_choice": 2, "cell": {"a": 5.393, "b": 12.778, "c": 22.633}, "sites": [["K", "16g", 0.125, 0.125, 0.304], ["Ni", "8a", 0.125, 0.125, 0.125], ["Mn", "8b", 0.125, 0.125, 0.625], ["S", "32h", 0.123, 0.2787, 0.8212]], "relaxed_in": "r²SCAN", "starting_structure": "a calculated one from the Alexandria database"}, "ground_state": {"method": "r²SCAN", "program": "dft", "energy_above_hull_meV_per_atom": 53}, "notes_on_the_results": {"notes": ["By their coarse meshes of k-points, the list's energies can be several meV off.", "Spins are opposed in all of the Mn–Ni pairs at 2.70 Å. The spins form (111) layers 1.2 Å apart, two up and two down.", "This is the lowest state found from 15 collinear starts. The list's distances and energies, per Ni or Mn atom, are from rougher runs with fewer k-points, on the structure relaxed from parallel spins. With the full k-points, and relaxed only where that promised a gain, this state lies 6.7 meV per Ni or Mn atom below the state that parallel spins led to. Relaxing this order promised next to no gain, so its structure is the one to which the parallel start relaxed. Some spins of a parallel start turned over by themselves, so there is no relaxed parallel state to compare with. The list leaves out further states, from +1.4 up."]}}